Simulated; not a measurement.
{"formula": "Pd6AuZn", "space_group": "P4/mmm", "property": "optical response and colour of a metal", "method": {"name": "r²SCAN", "program": "dft", "known_error": "In our tests on 21 metals, its reflectance near 633 nm missed the measured one by 4 percentage points in the median, but by 19 to 28 in copper, TiN and AuAl₂, and in an earlier test by 38 in VN."}, "notes": ["The spectrum is that of independent particles, without local fields or spin–orbit coupling. The free electrons' damping isn't calculated, but taken as 0.1 eV. The transitions between bands are smeared by 0.1 eV, and their lifetimes, which would smooth peaks and dips, are left out.", "A reflectance is a flat surface's at normal incidence, and the colour is that of its mirror reflection in daylight. They and ε are means over polarisations. The film is free-standing and has that mean ε, and the sunlight is AM1.5G. The sphere is far smaller than the wavelength, and a value for a range is a mean over photon energy.", "The lowest plasmon is taken as the first energy at which ε₁ rises through zero with an ε₂ under 2, or under 5 if that zero is sharp."], "values": {"unscreened_plasma_energy_of_free_electrons_eV": 5.91, "least_unscreened_plasma_energy_over_polarisations_eV": 5.77, "polarisation_of_plasmon_and_onset": "none, as they are those of the mean ε", "lowest_plasmon_eV": null, "interband_onset_eV": null, "reflectance_percent": {"450 nm": 61, "550 nm": 63, "633 nm": 65, "650 nm": 66}, "permittivity_at_633_nm": {"ε1": -10, "ε2": 18}, "interband_ε2": {"0.5 eV": 83, "0.75 eV": 43, "1 eV": 32, "1.25 eV": 28, "1.5 eV": 22, "2 eV": 17, "3 eV": 9.0, "5 eV": 5.2}, "plasmonic_quality_−ε1/ε2_at_633_nm": 0.59, "colour_CIELAB": {"L*": 83, "a*": 1, "b*": 2, "C*": 3}, "sunlight_absorbed_by_an_opaque_piece_percent": 30, "daylight_through_a_10_nm_film_percent": 26, "width_of_hyperbolic_range_eV": 0.0, "absorption_of_a_small_sphere_in_water_um2_per_um3": {"400 to 700 nm": 19, "700 to 1350 nm": 4.1}, "mean_interband_ε2_from_800_to_2500_nm": 37}, "structure": {"cell": {"a": 3.949, "c": 7.7}, "sites": [["Pd", "1a", 0, 0, 0], ["Pd", "1b", 0, 0, 0.5], ["Pd", "4i", 0, 0.5, 0.2594], ["Au", "1c", 0.5, 0.5, 0], ["Zn", "1d", 0.5, 0.5, 0.5]], "relaxed_in": "r²SCAN", "starting_structure": "a calculated one from the Alexandria database"}, "ground_state": {"method": "r²SCAN", "program": "dft", "energy_above_hull_meV_per_atom": 8, "magnetic_order": "none"}, "notes_on_the_results": {"notes": ["The free electrons' plasma energy is 5.91 eV (6.0 across c and 5.8 along c). The mean ε₁ first rises through zero at 7.22 eV, but with an ε₂ of 2.7 that is too damped to count as a plasmon. With such a loss a zero counts only if its width is under a fifth of its energy, and this one's width is more than that energy. The mean ε has no plasmon up to 24 eV.", "The mean ε₂ of the transitions between bands is already over 1 at 0.3 eV, the lowest energy that is looked at, so no onset is given.", "The absorption of a small sphere of it in water has no strong, clear peak between 0.5 and 5 eV, but rises to 95 μm² per μm³ by 5 eV. The sphere's plasmon needs ε₁ near −3.5 and a small ε₂.", "The remaining notes are on the crystal's structure and ground state.", "Another structure of this formula, one from Alexandria in space group C2/m, lies 6 meV per atom below the crystal."]}, "run_times": {"this_property": ["r²SCAN single point with independent-particle optics (8 atoms, 486 k-points, 139 bands, k·p interpolation between the k-points): 98 s on 4 vCPUs (AMD EPYC)."]}}